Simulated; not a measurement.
{"formula": "FeRuPtAl", "space_group": "F-43m", "property": "orbital make-up of the electronic states", "method": {"name": "r²SCAN, with Löwdin's projections of the states", "program": "our DFT code", "known_error": "In our tests on 61 crystals, our DFT code and VASP agreed within 0.05 eV on a centre and 1 point on a share nine times in ten, but another choice of orbitals often changes a share by 10 to 60% of itself, and typically moves a centre by 0.1 eV, or by 0.3 for an early metal's d and 0.7 for a metal's p."}, "notes": ["Our DFT code projects the states on free atoms' orbitals, made orthogonal by Löwdin's method, and our own script averages over energy, so counts and shares are approximate.", "A shell's centre is the mean energy of the middle 80% of its filled states, over all its element's atoms, and its marks are the means around their 10% and 90% points. Its count includes its share of the bonds, so a formally empty shell has one too.", "Energies are from the Fermi level, and states are counted down to −12 eV, or −17 for Al 3p. A shell may have gaps between its marks, so its centre is a mean and needn't be a level. Weight in a distant band can pull a mark far out, and the centre too.", "Densities of states are of both spins, and are converged to about 5%, except beside narrow peaks and in dips. Those at the Fermi level are averaged over about 0.1 eV, so beside a steep edge they take in its tail.", "The rest of the states lies in shells that aren't named, such as most elements' outer s, or in no orbital, as between the atoms. Most metals' empty p shells aren't projected on, so their neighbours' counts and shares take in part of that weight.", "These states are calculated without spin–orbit coupling, which would split Pt 5d.", "The remaining notes are on the crystal's structure and ground state.", "r²SCAN puts the magnetic metals Cr, Fe and Co too low in energy beside many of their compounds, so one that has been made can seem unstable, most of all where that element is among its competing phases.", "The magnetic orders were compared without spin–orbit coupling, which is strong on Ru, and can change which is lowest.", "r²SCAN can give a metal moments that are too large, or that the real one lacks, and can choose the wrong order."], "structure": {"cell": {"a": 6.025}, "sites": [["Fe", "4a", 0, 0, 0], ["Ru", "4c", 0.25, 0.25, 0.25], ["Pt", "4d", 0.75, 0.75, 0.75], ["Al", "4b", 0.5, 0.5, 0.5]], "relaxed_in": "r²SCAN", "starting_structure": "a calculated one from the Alexandria database"}, "values": {"filled_shells": {"Fe 3d": {"electrons_per_atom": 6.4, "centre_eV": -4.13, "lower_mark_eV": -6.2, "upper_mark_eV": -1.7}, "Ru 4d": {"electrons_per_atom": 7.6, "centre_eV": -2.92, "lower_mark_eV": -6.0, "upper_mark_eV": -1.4}, "Pt 5d": {"electrons_per_atom": 9.0, "centre_eV": -4.77, "lower_mark_eV": -6.5, "upper_mark_eV": -2.3}, "Al 3p": {"electrons_per_atom": 2.4, "centre_eV": -4.68, "lower_mark_eV": -7.7, "upper_mark_eV": -1.7}}, "states_at_the_fermi_level_per_eV_per_atom": 0.35, "mean_states_per_eV_per_atom_in_ranges_from_the_fermi_level": {"−1.5 to 0 eV": 0.33, "−0.3 to 0 eV": 0.28, "0 to 0.3 eV": 0.7, "0 to 1.5 eV": 0.95}, "shares_at_the_fermi_level_percent": {"Fe 3d": 51, "Pt 5d": 17, "Ru 4d": 14, "Al 3p": 9, "the rest": 9}, "states_at_the_fermi_level_per_eV_per_atom_of_its_element": {"Fe 3d": 0.72, "Ru 4d": 0.19, "Pt 5d": 0.24, "Al 3p": 0.13}}, "ground_state": {"method": "r²SCAN", "program": "our DFT code", "energy_above_hull_meV_per_atom": 6, "magnetic_order": "ferromagnetic"}, "notes_on_the_results": {"notes": ["Within 1.5 eV of the Fermi level the density of states, per eV and atom and averaged over about 0.1 eV, is highest (1.56) at +0.40 eV. It stays above half of that from +0.18 to +0.53 eV. Within 1.5 eV of the Fermi level it is lowest (0.079) at −0.45 eV."]}, "run_times": {"this_property": ["Our DFT code, r²SCAN single point with density of states (4 atoms, 10×10×10 k-mesh, 19×19×19 k-mesh for the density of states, spin-polarised): 40 s on 4 vCPUs (AMD EPYC)."]}}